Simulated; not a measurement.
{"formula": "Zr3Fe4Ge2Si2", "space_group": "Immm", "property": "altermagnetism and spin splitting", "method": {"name": "r²SCAN", "program": "dft", "known_error": "Its classing of a given order agreed with a second analysis for all 137 antiferromagnets in our tests, so it is as sure as the calculated order and structure."}, "notes": ["The remaining notes are on the crystal's structure and ground state.", "r²SCAN puts the magnetic metals Cr, Fe and Co too low in energy beside many of their compounds, so one that has been made can seem unstable, most of all where that element is among its competing phases.", "r²SCAN can give a metal moments that are too large, or that the real one lacks, and can choose the wrong order."], "caution": "The crystal's structure or ground state is in some doubt; see the notes after the results.", "values": {"is_altermagnet": false, "largest_spin_moment_within_a_sphere_μB": 2.28, "best_other_order_less_best_altermagnet_meV_per_magnetic_atom": -143}, "structure": {"cell": {"a": 3.906, "b": 6.569, "c": 12.991}, "sites": [["Zr", "2a", 0, 0, 0], ["Zr", "4j", 0.5, 0, 0.3726], ["Fe", "8l", 0, 0.3136, 0.3218], ["Ge", "4h", 0, 0.1996, 0.5], ["Si", "4i", 0, 0, 0.2203]], "relaxed_in": "r²SCAN", "starting_structure": "a calculated one from the Open Quantum Materials Database"}, "ground_state": {"method": "r²SCAN", "program": "dft", "energy_above_hull_meV_per_atom": 10, "magnetic_order": "antiferromagnetic"}, "notes_on_the_results": {"notes": ["In the calculated order, spins are parallel out to 2.45 Å, and opposed in half of the Fe–Fe pairs at 2.83 Å and in all at 3.91 Å. The real crystal's pattern can be another.", "It isn't an altermagnet, since a translation takes one spin's atoms to the other's, which makes the two spins' bands the same at every k-point. Of the orders that were searched, the best altermagnet lies 143 meV per Fe higher. That compares the best order of each sort on the structure and k-points of the search's rougher runs, and so leaves out what each gains by relaxing.", "The remaining notes are on the crystal's structure and ground state.", "In its magnetic order, a distortion shifts atoms by up to 0.04 Å, which is averaged out in the structure that is given."]}}